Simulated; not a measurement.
{"formula": "TlBr", "space_group": "Pm-3m", "property": "sound speeds, the Debye temperature, and rough estimates of the thermal conductivity", "method": {"name": "Christoffel's equation for sound, starting from the crystal as relaxed in optB86b-vdW", "program": "VASP 6.6.1", "run_in": "optB86b-vdW", "by_quantity": ["Debye temperature, longitudinal speed of sound, transverse speed of sound: optB86b-vdW, from the elastic constants"], "in_general": "The elastic constants, from strained cells in the ground state's own method, give the speeds and the Debye temperature. Cahill's model gives the conductivity of a glass, and Slack's formula a rough one for the crystal, with no scattering calculated and the anharmonicity guessed from Poisson's ratio. In our test on 51 measured crystals, with r²SCAN's elastic constants, Slack's was typically off by a factor of 2.6, either way. The ground state's own program gives the stresses. Our own scripts fit the elastic constants to them, and apply the published formulas."}, "values": {"longitudinal_sound_speed_of_a_polycrystal_in_km/s": 2.31, "shear_sound_speed_of_a_polycrystal_in_km/s": 1.22, "Debye_mean_of_the_sound_speeds_in_km/s": 1.36, "highest_sound_speed_in_any_direction_in_km/s": 2.36, "lowest_sound_speed_in_any_direction_in_km/s": 1.17, "acoustic_impedance_of_a_polycrystal_in_MRayl": 17.5, "Debye_temperature_from_the_elastic_constants_in_K": 129, "least_lattice_thermal_conductivity_at_300_K_by_Cahill's_model_in_W/(m_K)": 0.26, "lattice_thermal_conductivity_at_300_K_by_Slack's_formula_in_W/(m_K)": 1.9}, "structure": {"cell": {"a": 3.963}, "sites": [["Tl", "1a", 0, 0, 0], ["Br", "1b", 0.5, 0.5, 0.5]], "relaxed_in": "optB86b-vdW", "starting_structure": "a measured one from the Crystallography Open Database"}, "notes_on_the_results": {"notes": ["Sound, from the elastic constants by VASP's optB86b-vdW: in a polycrystal 2.31 km/s lengthwise and 1.22 in shear, from a bulk modulus of 25.4 GPa, a shear modulus of 11.3 GPa and a density of 7.59 g/cm³. Its acoustic impedance is 17.5 MRayl.", "The three waves' speeds in km/s are 2.36, 1.17 and 1.17 along a. Over all directions they range from 1.17 to 2.36.", "Debye temperature: 129 K, from a mean speed of 1.36 km/s, which is over the single crystal's directions and weights the slowest waves most.", "Cahill's model gives 0.26 W/(m K) at 300 K for the conductivity that its lattice would have as a glass, which is roughly the least that it could have.", "Slack's formula gives 1.9 W/(m K) at 300 K, for 2 atoms in the primitive cell and a Grüneisen parameter of 1.82, which is only guessed from Poisson's ratio, 0.31. No scattering of phonons was calculated."]}, "run_times": {"this_calculation": ["The learned potential PET-OMat, finite-difference Hessian to precondition DFT's relaxation, 2 runs (2 atoms): 1 s each on 4 vCPUs (AMD EPYC).", "VASP, optB86b-vdW relaxation in a fixed cell for the elastic constants, 2 runs (2 atoms, 250 k-points, 1 step): 16 to 27 s each on 16 vCPUs.", "Together these used 12 vCPU-minutes."]}}